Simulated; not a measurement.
{"series": "Dopants on 6.25% of the Al sites of AlSb (1.1×10²¹ cm⁻³)", "what_changes": "the dopant", "about": "These values are gathered from the members' own records, and the series may have further members that aren't given here. A pair of members is compared in the methods that have both. The methods disagree on it if two put it in opposite orders, each by more than any stated margin, and it's otherwise too close to tell if one is within that margin. Signs are counted likewise. A percentage is null where the mean size is within the margin. Agreement between methods doesn't show that they're right.", "quantities": [{"quantity": "free electrons for each dopant, with holes negative", "methods_and_checks": ["Plane-wave PAW calculations in VASP 6.6.1 (our patched build) of ordered supercells with the undoped lattice, on r²SCAN's structures (with rVV10 in a layered host), with no spin–orbit coupling. Our own script unfolds their bands onto the host's."], "members": [{"member": "Be", "HSE06": -1.0, "r²SCAN": -1.0, "TASK": -1.0, "LAK": -1.0}, {"member": "C", "note": "In TASK and LAK it has a moment. In TASK and LAK other states lie between the host's edges, so the cell's own gap is narrower.", "HSE06": 0.0, "r²SCAN": 0.0, "TASK": 0.0, "LAK": 0.0}, {"member": "Mg", "HSE06": -1.0, "r²SCAN": -1.0, "TASK": -1.0, "LAK": -1.0}, {"member": "Si", "note": "In TASK it has a moment. In HSE06, r²SCAN and LAK its carriers are neither clearly free nor clearly bound. In HSE06, r²SCAN, TASK and LAK a band edge isn't well defined.", "TASK": 0.0}, {"member": "Zn", "HSE06": -1.0, "r²SCAN": -1.0, "TASK": -1.0, "LAK": -1.0}, {"member": "Ge", "note": "In TASK and LAK it has a moment. In HSE06 its carriers are neither clearly free nor clearly bound. In HSE06, r²SCAN and LAK a band edge isn't well defined. In TASK other states lie between the host's edges, so the cell's own gap is narrower.", "r²SCAN": 0.0, "TASK": 0.0, "LAK": 0.0}, {"member": "Cd", "HSE06": -1.0, "r²SCAN": -1.0, "TASK": -1.0, "LAK": -1.0}, {"member": "Sn", "note": "In HSE06, TASK and LAK it has a moment. In HSE06, r²SCAN and LAK its carriers are neither clearly free nor clearly bound. In HSE06, r²SCAN, TASK and LAK a band edge isn't well defined.", "TASK": 0.0}], "agreement": {"margin": 0.15, "all methods": {"on_each_member's_sign": {"agree": 4, "disagree": 0, "too_close_to_tell": 2}, "on_each_pair's_order": {"agree": 8, "disagree": 0, "too_close_to_tell": 7}}, "r²SCAN against TASK": {"on_each_member's_sign": {"agree": 4, "disagree": 0, "too_close_to_tell": 2}, "on_each_pair's_order": {"agree": 8, "disagree": 0, "too_close_to_tell": 7}, "mean_difference": 0.0, "mean_absolute_difference_as_percent_of_the_mean_size": 0.0, "mean_absolute_difference_in_changes_between_members_as_percent_of_their_mean_size": 0.0}, "LAK against TASK": {"on_each_member's_sign": {"agree": 4, "disagree": 0, "too_close_to_tell": 2}, "on_each_pair's_order": {"agree": 8, "disagree": 0, "too_close_to_tell": 7}, "mean_difference": 0.0, "mean_absolute_difference_as_percent_of_the_mean_size": 0.0, "mean_absolute_difference_in_changes_between_members_as_percent_of_their_mean_size": 0.0}, "HSE06 against TASK": {"on_each_member's_sign": {"agree": 4, "disagree": 0, "too_close_to_tell": 1}, "on_each_pair's_order": {"agree": 4, "disagree": 0, "too_close_to_tell": 6}, "mean_difference": 0.0, "mean_absolute_difference_as_percent_of_the_mean_size": 0.0, "mean_absolute_difference_in_changes_between_members_as_percent_of_their_mean_size": 0.0}}}, {"quantity": "the change in the gap between the host's band edges, at the undoped lattice, in eV", "methods_and_checks": ["Plane-wave PAW calculations in VASP 6.6.1 (our patched build) of ordered supercells with the undoped lattice, on r²SCAN's structures (with rVV10 in a layered host), with no spin–orbit coupling. Our own script unfolds their bands onto the host's. None of these functionals has the carriers' dynamical screening, which narrows a real doped crystal's gap, and only the hybrid has part of their exchange. The gap's narrowing by carriers missed our check: for Si in β-Ga₂O₃ and Zn in GaAs, HSE06 gave only about 12% of that inferred from measurements, and the meta-GGAs about 5%. For 11 isovalent dopants in tetrahedral hosts and In₂O₃, HSE06's change of gap, with the lattice free, always had the measured sign, and a median error of 0.02 eV, or 18% (15 to 34% in the meta-GGAs). It missed our check on the differences between one host's dopants. The array's shape matters. For 147 dopants in two shapes of cell, scaled to one concentration, r²SCAN's change of gap differed by a median of 0.012 eV (28% of it), and for one in ten by over 0.04 eV, or more than its own size. The edges are the host's own, at Γ and at 0.88 of the way from Γ to X, and each is the mean of any states that the dopant splits, at one k-point of the cell. Its own states, a split-off one or another valley may lie further into the gap."], "members": [{"member": "Be", "HSE06": -0.053, "r²SCAN": -0.027, "TASK": -0.038, "LAK": -0.034}, {"member": "C", "note": "In TASK and LAK it has a moment. In TASK and LAK other states lie between the host's edges, so the cell's own gap is narrower.", "HSE06": -0.006, "r²SCAN": -0.015, "TASK": -0.082, "LAK": -0.004}, {"member": "Mg", "HSE06": -0.036, "r²SCAN": -0.014, "TASK": -0.016, "LAK": -0.022}, {"member": "Si", "note": "In TASK it has a moment. In HSE06, r²SCAN and LAK its carriers are neither clearly free nor clearly bound. In HSE06, r²SCAN, TASK and LAK a band edge isn't well defined."}, {"member": "Zn", "HSE06": -0.063, "r²SCAN": -0.046, "TASK": -0.059, "LAK": -0.06}, {"member": "Ge", "note": "In TASK and LAK it has a moment. In HSE06 its carriers are neither clearly free nor clearly bound. In HSE06, r²SCAN and LAK a band edge isn't well defined. In TASK other states lie between the host's edges, so the cell's own gap is narrower.", "TASK": 0.038}, {"member": "Cd", "HSE06": -0.086, "r²SCAN": -0.069, "TASK": -0.091, "LAK": -0.092}, {"member": "Sn", "note": "In HSE06, TASK and LAK it has a moment. In HSE06, r²SCAN and LAK its carriers are neither clearly free nor clearly bound. In HSE06, r²SCAN, TASK and LAK a band edge isn't well defined."}], "agreement": {"margin": 0.01, "all methods": {"on_each_member's_sign": {"agree": 4, "disagree": 0, "too_close_to_tell": 1}, "on_each_pair's_order": {"agree": 5, "disagree": 3, "too_close_to_tell": 2}}, "HSE06 against TASK": {"on_each_member's_sign": {"agree": 4, "disagree": 0, "too_close_to_tell": 1}, "on_each_pair's_order": {"agree": 5, "disagree": 3, "too_close_to_tell": 2}, "mean_difference": 0.0084, "mean_absolute_difference_as_percent_of_the_mean_size": 42.0, "mean_absolute_difference_in_changes_between_members_as_percent_of_their_mean_size": 109.3}, "r²SCAN against TASK": {"on_each_member's_sign": {"agree": 5, "disagree": 0}, "on_each_pair's_order": {"agree": 6, "disagree": 2, "too_close_to_tell": 2}, "mean_difference": 0.023, "mean_absolute_difference_as_percent_of_the_mean_size": 40.2, "mean_absolute_difference_in_changes_between_members_as_percent_of_their_mean_size": 72.7}, "LAK against TASK": {"on_each_member's_sign": {"agree": 4, "disagree": 0, "too_close_to_tell": 1}, "on_each_pair's_order": {"agree": 6, "disagree": 3, "too_close_to_tell": 1}, "mean_difference": 0.0148, "mean_absolute_difference_as_percent_of_the_mean_size": 31.5, "mean_absolute_difference_in_changes_between_members_as_percent_of_their_mean_size": 89.2}}}, {"quantity": "the change in the gap once the lattice is free, in eV", "methods_and_checks": ["Plane-wave PAW calculations in VASP 6.6.1 (our patched build) of ordered supercells with the undoped lattice, on r²SCAN's structures (with rVV10 in a layered host), with no spin–orbit coupling. Our own script unfolds their bands onto the host's. None of these functionals has the carriers' dynamical screening, which narrows a real doped crystal's gap, and only the hybrid has part of their exchange. The gap's narrowing by carriers missed our check: for Si in β-Ga₂O₃ and Zn in GaAs, HSE06 gave only about 12% of that inferred from measurements, and the meta-GGAs about 5%. For 11 isovalent dopants in tetrahedral hosts and In₂O₃, HSE06's change of gap, with the lattice free, always had the measured sign, and a median error of 0.02 eV, or 18% (15 to 34% in the meta-GGAs). It missed our check on the differences between one host's dopants. The array's shape matters. For 147 dopants in two shapes of cell, scaled to one concentration, r²SCAN's change of gap differed by a median of 0.012 eV (28% of it), and for one in ten by over 0.04 eV, or more than its own size. The edges are the host's own, at Γ and at 0.88 of the way from Γ to X, and each is the mean of any states that the dopant splits, at one k-point of the cell. Its own states, a split-off one or another valley may lie further into the gap. To that is added the undoped host's change of gap, in r²SCAN, under the strain that would free the doped cell."], "members": [{"member": "Be", "HSE06": -0.075, "r²SCAN": -0.049, "TASK": -0.06, "LAK": -0.056}, {"member": "C", "note": "In TASK and LAK it has a moment. In TASK and LAK other states lie between the host's edges, so the cell's own gap is narrower.", "HSE06": -0.044, "r²SCAN": -0.053, "TASK": -0.12, "LAK": -0.043}, {"member": "Mg", "HSE06": -0.026, "r²SCAN": -0.003, "TASK": -0.006, "LAK": -0.011}, {"member": "Si", "note": "In TASK it has a moment. In HSE06, r²SCAN and LAK its carriers are neither clearly free nor clearly bound. In HSE06, r²SCAN, TASK and LAK a band edge isn't well defined."}, {"member": "Zn", "HSE06": -0.068, "r²SCAN": -0.051, "TASK": -0.064, "LAK": -0.065}, {"member": "Ge", "note": "In TASK and LAK it has a moment. In HSE06 its carriers are neither clearly free nor clearly bound. In HSE06, r²SCAN and LAK a band edge isn't well defined. In TASK other states lie between the host's edges, so the cell's own gap is narrower.", "TASK": 0.044}, {"member": "Cd", "HSE06": -0.076, "r²SCAN": -0.059, "TASK": -0.08, "LAK": -0.081}, {"member": "Sn", "note": "In HSE06, TASK and LAK it has a moment. In HSE06, r²SCAN and LAK its carriers are neither clearly free nor clearly bound. In HSE06, r²SCAN, TASK and LAK a band edge isn't well defined."}], "agreement": {"margin": 0.01, "all methods": {"on_each_member's_sign": {"agree": 4, "disagree": 0, "too_close_to_tell": 1}, "on_each_pair's_order": {"agree": 4, "disagree": 3, "too_close_to_tell": 3}}, "HSE06 against TASK": {"on_each_member's_sign": {"agree": 4, "disagree": 0, "too_close_to_tell": 1}, "on_each_pair's_order": {"agree": 4, "disagree": 3, "too_close_to_tell": 3}, "mean_difference": 0.0082, "mean_absolute_difference_as_percent_of_the_mean_size": 36.1, "mean_absolute_difference_in_changes_between_members_as_percent_of_their_mean_size": 85.1}, "r²SCAN against TASK": {"on_each_member's_sign": {"agree": 4, "disagree": 0, "too_close_to_tell": 1}, "on_each_pair's_order": {"agree": 4, "disagree": 0, "too_close_to_tell": 6}, "mean_difference": 0.023, "mean_absolute_difference_as_percent_of_the_mean_size": 34.8, "mean_absolute_difference_in_changes_between_members_as_percent_of_their_mean_size": 55.6}, "LAK against TASK": {"on_each_member's_sign": {"agree": 4, "disagree": 0, "too_close_to_tell": 1}, "on_each_pair's_order": {"agree": 6, "disagree": 3, "too_close_to_tell": 1}, "mean_difference": 0.0148, "mean_absolute_difference_as_percent_of_the_mean_size": 26.7, "mean_absolute_difference_in_changes_between_members_as_percent_of_their_mean_size": 68.1}}}, {"quantity": "the Fermi level's depth into the valence band, in eV", "methods_and_checks": ["Plane-wave PAW calculations in VASP 6.6.1 (our patched build) of ordered supercells with the undoped lattice, on r²SCAN's structures (with rVV10 in a layered host), with no spin–orbit coupling. Our own script unfolds their bands onto the host's. The rise of the absorption edge, or of the Fermi level over the valence edge, missed our check: for 10 donors in oxides and GaN, HSE06's was always above the measured one, by a median of 0.24 eV, or 82%, and the meta-GGAs' by 0.23 to 0.29 eV. It had the right order in 39 of the 41 pairs of one lab's samples that differ by over 0.05 eV. Between two shapes of cell, for 120 donors and acceptors in r²SCAN, the dopant's effect on the Fermi level differed by a median of 0.006 eV (2% of its depth), and for one in ten by over 0.04 eV (9%). Its effect on the mass differed by under 4% of the mass for nine in ten."], "members": [{"member": "Be", "HSE06": 0.28, "r²SCAN": 0.271, "TASK": 0.281, "LAK": 0.28}, {"member": "Mg", "HSE06": 0.248, "r²SCAN": 0.239, "TASK": 0.247, "LAK": 0.246}, {"member": "Zn", "HSE06": 0.264, "r²SCAN": 0.256, "TASK": 0.263, "LAK": 0.262}, {"member": "Cd", "HSE06": 0.246, "r²SCAN": 0.238, "TASK": 0.242, "LAK": 0.242}], "agreement": {"margin": 0.03, "all methods": {"on_each_member's_sign": {"agree": 4, "disagree": 0}, "on_each_pair's_order": {"agree": 2, "disagree": 0, "too_close_to_tell": 4}}, "r²SCAN against HSE06": {"on_each_member's_sign": {"agree": 4, "disagree": 0}, "on_each_pair's_order": {"agree": 2, "disagree": 0, "too_close_to_tell": 4}, "mean_difference": -0.0085, "mean_absolute_difference_as_percent_of_the_mean_size": 3.3, "mean_absolute_difference_in_changes_between_members_as_percent_of_their_mean_size": null}, "TASK against HSE06": {"on_each_member's_sign": {"agree": 4, "disagree": 0}, "on_each_pair's_order": {"agree": 2, "disagree": 0, "too_close_to_tell": 4}, "mean_difference": -0.00125, "mean_absolute_difference_as_percent_of_the_mean_size": 0.7, "mean_absolute_difference_in_changes_between_members_as_percent_of_their_mean_size": null}, "LAK against HSE06": {"on_each_member's_sign": {"agree": 4, "disagree": 0}, "on_each_pair's_order": {"agree": 2, "disagree": 0, "too_close_to_tell": 4}, "mean_difference": -0.002, "mean_absolute_difference_as_percent_of_the_mean_size": 0.8, "mean_absolute_difference_in_changes_between_members_as_percent_of_their_mean_size": null}}}, {"quantity": "the holes' optical mass, in free electron masses", "methods_and_checks": ["Plane-wave PAW calculations in VASP 6.6.1 (our patched build) of ordered supercells with the undoped lattice, on r²SCAN's structures (with rVV10 in a layered host), with no spin–orbit coupling. Our own script unfolds their bands onto the host's. The masses missed our check against measured plasma energies: for 10 pairs of host and dopant, HSE06's median error was 32%, and the meta-GGAs' 19 to 34%. In HSE06, Mo in In₂O₃ got no mass, and counts as a miss. P in Ge was within 1%, Sn in In₂O₃ about 10% too light, C in GaAs 45% too heavy, and Nb in SrTiO₃ 65% too light. Two labs' masses for Al in ZnO themselves differ by a factor of 1.8. Between two shapes of cell, for 120 donors and acceptors in r²SCAN, the dopant's effect on the Fermi level differed by a median of 0.006 eV (2% of its depth), and for one in ten by over 0.04 eV (9%). Its effect on the mass differed by under 4% of the mass for nine in ten."], "members": [{"member": "Be", "HSE06": 0.426, "r²SCAN": 0.434, "TASK": 0.425, "LAK": 0.437}, {"member": "Mg", "HSE06": 0.451, "r²SCAN": 0.464, "TASK": 0.46, "LAK": 0.468}, {"member": "Zn", "HSE06": 0.422, "r²SCAN": 0.431, "TASK": 0.425, "LAK": 0.435}, {"member": "Cd", "HSE06": 0.433, "r²SCAN": 0.445, "TASK": 0.44, "LAK": 0.451}], "agreement": {"margin": 0.04, "all methods": {"on_each_member's_sign": {"agree": 4, "disagree": 0}, "on_each_pair's_order": {"agree": 0, "disagree": 0, "too_close_to_tell": 6}}, "r²SCAN against HSE06": {"on_each_member's_sign": {"agree": 4, "disagree": 0}, "on_each_pair's_order": {"agree": 0, "disagree": 0, "too_close_to_tell": 6}, "mean_difference": 0.0105, "mean_absolute_difference_as_percent_of_the_mean_size": 2.4, "mean_absolute_difference_in_changes_between_members_as_percent_of_their_mean_size": null}, "TASK against HSE06": {"on_each_member's_sign": {"agree": 4, "disagree": 0}, "on_each_pair's_order": {"agree": 0, "disagree": 0, "too_close_to_tell": 6}, "mean_difference": 0.0045, "mean_absolute_difference_as_percent_of_the_mean_size": 1.2, "mean_absolute_difference_in_changes_between_members_as_percent_of_their_mean_size": null}, "LAK against HSE06": {"on_each_member's_sign": {"agree": 4, "disagree": 0}, "on_each_pair's_order": {"agree": 0, "disagree": 0, "too_close_to_tell": 6}, "mean_difference": 0.0148, "mean_absolute_difference_as_percent_of_the_mean_size": 3.4, "mean_absolute_difference_in_changes_between_members_as_percent_of_their_mean_size": null}}}, {"quantity": "the holes' optical mass over that of the undoped host's rigid bands with as many, less one, in %", "methods_and_checks": ["Plane-wave PAW calculations in VASP 6.6.1 (our patched build) of ordered supercells with the undoped lattice, on r²SCAN's structures (with rVV10 in a layered host), with no spin–orbit coupling. Our own script unfolds their bands onto the host's. Between two shapes of cell, for 120 donors and acceptors in r²SCAN, the dopant's effect on the Fermi level differed by a median of 0.006 eV (2% of its depth), and for one in ten by over 0.04 eV (9%). Its effect on the mass differed by under 4% of the mass for nine in ten."], "members": [{"member": "Be", "HSE06": -1.0, "r²SCAN": -1.0, "TASK": -1.0, "LAK": -1.0}, {"member": "Mg", "HSE06": 5.0, "r²SCAN": 6.0, "TASK": 7.0, "LAK": 6.0}, {"member": "Zn", "HSE06": -2.0, "r²SCAN": -1.0, "TASK": -1.0, "LAK": -1.0}, {"member": "Cd", "HSE06": 1.0, "r²SCAN": 2.0, "TASK": 2.0, "LAK": 2.0}], "agreement": {"margin": 8.0, "all methods": {"on_each_member's_sign": {"agree": 0, "disagree": 0, "too_close_to_tell": 4}, "on_each_pair's_order": {"agree": 0, "disagree": 0, "too_close_to_tell": 6}}, "r²SCAN against HSE06": {"on_each_member's_sign": {"agree": 0, "disagree": 0, "too_close_to_tell": 4}, "on_each_pair's_order": {"agree": 0, "disagree": 0, "too_close_to_tell": 6}, "mean_difference": 0.75, "mean_absolute_difference_as_percent_of_the_mean_size": null, "mean_absolute_difference_in_changes_between_members_as_percent_of_their_mean_size": null}, "TASK against HSE06": {"on_each_member's_sign": {"agree": 0, "disagree": 0, "too_close_to_tell": 4}, "on_each_pair's_order": {"agree": 0, "disagree": 0, "too_close_to_tell": 6}, "mean_difference": 1.0, "mean_absolute_difference_as_percent_of_the_mean_size": null, "mean_absolute_difference_in_changes_between_members_as_percent_of_their_mean_size": null}, "LAK against HSE06": {"on_each_member's_sign": {"agree": 0, "disagree": 0, "too_close_to_tell": 4}, "on_each_pair's_order": {"agree": 0, "disagree": 0, "too_close_to_tell": 6}, "mean_difference": 0.75, "mean_absolute_difference_as_percent_of_the_mean_size": null, "mean_absolute_difference_in_changes_between_members_as_percent_of_their_mean_size": null}}}, {"quantity": "the lattice's mean linear strain over the dopants' density, in Å³", "methods_and_checks": ["r²SCAN in VASP 6.6.1 (our patched build): the stress of an ordered supercell, relaxed at the undoped lattice, over the host's stiffness. Against measured lattices, for 17 dopants in Si, Ge, diamond, GaAs, GaSb and two oxides, the median error in the strain over the dopants' density was 0.25 Å³, or 9%, with every sign right, which passed our check. In those oxides, Nb's in SrTiO₃ was 1% too large, and Sn's in In₂O₃ 37% too small. It has no layered host."], "members": [{"member": "Be", "r²SCAN": -5.0}, {"member": "C", "note": "In TASK and LAK it has a moment. In TASK and LAK other states lie between the host's edges, so the cell's own gap is narrower.", "r²SCAN": -8.62}, {"member": "Mg", "r²SCAN": 2.31}, {"member": "Si", "note": "In TASK it has a moment. In HSE06, r²SCAN and LAK its carriers are neither clearly free nor clearly bound. In HSE06, r²SCAN, TASK and LAK a band edge isn't well defined.", "r²SCAN": -0.34}, {"member": "Zn", "r²SCAN": -1.17}, {"member": "Ge", "note": "In TASK and LAK it has a moment. In HSE06 its carriers are neither clearly free nor clearly bound. In HSE06, r²SCAN and LAK a band edge isn't well defined. In TASK other states lie between the host's edges, so the cell's own gap is narrower.", "r²SCAN": 1.35}, {"member": "Cd", "r²SCAN": 2.46}, {"member": "Sn", "note": "In HSE06, TASK and LAK it has a moment. In HSE06, r²SCAN and LAK its carriers are neither clearly free nor clearly bound. In HSE06, r²SCAN, TASK and LAK a band edge isn't well defined.", "r²SCAN": 4.62}]}, {"quantity": "the scattering potential for holes, in eV Å³", "methods_and_checks": ["Plane-wave PAW calculations in VASP 6.6.1 (our patched build) of ordered supercells with the undoped lattice, on r²SCAN's structures (with rVV10 in a layered host), with no spin–orbit coupling. Our own script unfolds their bands onto the host's. The array folds host states near the valence edge onto each other, and the dopant's self-consistent potential mixes them. The scattering potential is the root-mean-square matrix element between those that first become nearly level, about 0.22 eV from the edge and 0.72 Å⁻¹ apart, times the cell's volume. Where a second band is nearly level at the same wavevector, the mean includes the element with it too, which may be zero by symmetry. In the Born approximation the rate of scattering between them goes as its square. It isn't a mobility, and says nothing of scattering between other states. It's left out where the dopant mixes them strongly with further levels. It hasn't been checked against measurements."], "members": [{"member": "Be", "HSE06": 36.0, "r²SCAN": 37.0, "TASK": 45.0, "LAK": 39.0}, {"member": "Mg", "HSE06": 81.0, "r²SCAN": 79.0, "TASK": 83.0, "LAK": 85.0}, {"member": "Zn", "HSE06": 83.0, "r²SCAN": 84.0, "TASK": 95.0, "LAK": 92.0}, {"member": "Cd", "HSE06": 120.0, "r²SCAN": 120.0, "TASK": 130.0, "LAK": 130.0}], "agreement": {"margin": 10.0, "all methods": {"on_each_member's_sign": {"agree": 4, "disagree": 0}, "on_each_pair's_order": {"agree": 5, "disagree": 0, "too_close_to_tell": 1}}, "r²SCAN against HSE06": {"on_each_member's_sign": {"agree": 4, "disagree": 0}, "on_each_pair's_order": {"agree": 5, "disagree": 0, "too_close_to_tell": 1}, "mean_difference": 0.0, "mean_absolute_difference_as_percent_of_the_mean_size": 1.2, "mean_absolute_difference_in_changes_between_members_as_percent_of_their_mean_size": 3.9}, "TASK against HSE06": {"on_each_member's_sign": {"agree": 4, "disagree": 0}, "on_each_pair's_order": {"agree": 5, "disagree": 0, "too_close_to_tell": 1}, "mean_difference": 8.25, "mean_absolute_difference_as_percent_of_the_mean_size": 10.3, "mean_absolute_difference_in_changes_between_members_as_percent_of_their_mean_size": 12.2}, "LAK against HSE06": {"on_each_member's_sign": {"agree": 4, "disagree": 0}, "on_each_pair's_order": {"agree": 5, "disagree": 0, "too_close_to_tell": 1}, "mean_difference": 6.5, "mean_absolute_difference_as_percent_of_the_mean_size": 8.1, "mean_absolute_difference_in_changes_between_members_as_percent_of_their_mean_size": 10.2}}}, {"quantity": "the gap between the cell's own filled and empty bands, at the undoped lattice, in eV", "methods_and_checks": ["Plane-wave PAW calculations in VASP 6.6.1 (our patched build) of ordered supercells with the undoped lattice, on r²SCAN's structures (with rVV10 in a layered host), with no spin–orbit coupling. Our own script unfolds their bands onto the host's. It's over the k-points that were run, and counts the dopant's own bands. It's negative where they overlap, and isn't given where the carriers are clearly free or a band is partly filled."], "members": [{"member": "C", "note": "In TASK and LAK it has a moment. In TASK and LAK other states lie between the host's edges, so the cell's own gap is narrower.", "TASK": -0.172, "LAK": -0.179}, {"member": "Si", "note": "In TASK it has a moment. In HSE06, r²SCAN and LAK its carriers are neither clearly free nor clearly bound. In HSE06, r²SCAN, TASK and LAK a band edge isn't well defined."}, {"member": "Ge", "note": "In TASK and LAK it has a moment. In HSE06 its carriers are neither clearly free nor clearly bound. In HSE06, r²SCAN and LAK a band edge isn't well defined. In TASK other states lie between the host's edges, so the cell's own gap is narrower.", "TASK": -0.219, "LAK": -0.222}, {"member": "Sn", "note": "In HSE06, TASK and LAK it has a moment. In HSE06, r²SCAN and LAK its carriers are neither clearly free nor clearly bound. In HSE06, r²SCAN, TASK and LAK a band edge isn't well defined.", "HSE06": -0.251}], "agreement": {"margin": 0.01, "all methods": {"on_each_member's_sign": {"agree": 2, "disagree": 0}, "on_each_pair's_order": {"agree": 1, "disagree": 0}}, "LAK against TASK": {"on_each_member's_sign": {"agree": 2, "disagree": 0}, "on_each_pair's_order": {"agree": 1, "disagree": 0}, "mean_difference": -0.005, "mean_absolute_difference_as_percent_of_the_mean_size": 2.6, "mean_absolute_difference_in_changes_between_members_as_percent_of_their_mean_size": 8.5}}}]}